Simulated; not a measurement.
{"formula": "Fr2CdFe(CN)6", "space_group": "Fm-3m", "property": "refractive index and optical absorption", "method": {"name": "r²SCAN by independent particles, moved to HSE06's gap, without excitons, local fields, phonons or spin–orbit coupling", "program": "dft", "known_error": "In our tests on 54 crystals with direct gaps over 1.2 eV, it missed the refractive index measured below the gap by 3% on average, while Abbe numbers were about a quarter too high, and absorption near the edge was often only half the measured."}, "notes": ["The onsets share the error of HSE06's gap. In our tests on eight compounds of Cr, Fe, Co or Ni without moments, HSE06's gap was always wider than the measured one, by 0.5 to 2.3 eV, about as much as it lay above plain r²SCAN's.", "The remaining notes are on the crystal's structure and ground state.", "Nearly all the compounds of Fr from which the hull is built are copies of like elements' compounds, so a missing competing phase is likelier than usual.", "The gap in r²SCAN is typically 20 to 30% too narrow, by our tests."], "caution": "Some of these results are doubtful; see the notes after them.", "structure": {"cell": {"a": 10.727}, "sites": [["Fr", "8c", 0.25, 0.25, 0.25], ["Cd", "4a", 0, 0, 0], ["Fe", "4b", 0.5, 0.5, 0.5], ["C", "24e", 0.3251, 0, 0], ["N", "24e", 0.2162, 0, 0]], "relaxed_in": "r²SCAN", "starting_structure": "a guess, made by putting other elements into another crystal's structure, with its cell estimated from like compounds, by learned potentials and a fit to DFT's volumes"}, "values": {"refractive_index_at_long_wavelengths": 1.75, "electronic_permittivity": 3.08, "refractive_index_at_589_nm": 1.78, "abbe_number": 37, "onset_of_direct_absorption_at_1_per_μm_eV": 5.69, "onset_above_band_gap_eV": 0.23, "onset_of_direct_absorption_at_10_per_μm_eV": 6.05, "direct_absorption_at_589_nm_per_μm": 0, "efficiency_of_an_ideal_solar_cell_0.5_μm_thick_by_direct_absorption_percent": 0.0}, "ground_state": {"method": "r²SCAN", "program": "dft", "energy_above_hull_meV_per_atom": 0, "magnetic_order": "none"}, "notes_on_the_results": {"notes": ["Every transition is moved up by 0.93 eV, which makes the least direct gap 5.65 eV, as in HSE06. The band gap in HSE06 is 5.45 eV, and without phonons nothing is absorbed between the two.", "The transition across r²SCAN's least direct gap, at X, is forbidden or nearly so: its Kane energy 2|p|²/m is under 0.01 eV. The first transition at that point whose mean Kane energy is 1 eV or more lies 0.47 eV higher.", "Up to 13 eV, the mean ε₂, smoothed by 0.1 eV, has 6 peaks, of which the lowest in energy and the most prominent are 3.9 at 6.6 eV, 3.0 at 7.2 eV, 6.3 at 9.1 eV and 3.4 at 12.4 eV.", "If this gap lies between the filled and the empty d levels of Fe, HSE06 may overstate it, since in pyrite it sets such levels over 1 eV farther apart than GW does (Zhang and Jiang, 2021, Front. Chem. 9, 747972). The onsets would then be too high, and the index too low."]}, "run_times": {"this_property": ["HSE06 single point with band energies (16 atoms, 16 k-points, bands at 2 k-points): 12 s on 16 vCPUs (Intel Xeon).", "r²SCAN single point with independent-particle optics, 2 runs (16 atoms, 4×4×4 k-mesh): 20 s (1 k-point for the optics, 41 empty bands) and 3.0 min (66 empty bands, k·p interpolation between the k-points) on 4 vCPUs (Intel Xeon).", "Together these used 17 vCPU-minutes."]}}